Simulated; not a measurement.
{"formula": "Cu3Nb2O8", "space_group": "P-1", "property": "surface energy and band edges", "of": {"face": "(1 2 -2)", "termination": "CuO3, with CuNb2O2 at 0.20 Å beneath it as cut"}, "method": {"name": "r²SCAN on a slab", "program": "dft", "known_error": "Magnets with a gap are untested, and on ten faces of other crystals ionisation energies were on average 0.8 eV too low in r²SCAN and 0.4 eV off in HSE06, and up to 1.7 and 1.1 too low."}, "notes": ["The slab was started in the crystal's magnetic order, and no other was tried at the face.", "The band edges are the crystal's own, and leave out the face's states in the gap.", "The moments are sizes, for each element's outermost atoms, however deep those lie. Each is within a sphere whose radius is about 0.4 of its atom's shortest bond, so a change in that bond at the face changes the value by that alone.", "The slab's atoms weren't shaken in DFT, so any distortion that orders the orbitals at the face may have been missed. In our tests with a U on six faces whose ions have a choice of orbitals, shaking lowered two surface energies, by 12 and 23%.", "The slab is bare and stoichiometric. A learned potential (PET-OMat) chose its cut and starting positions, from which r²SCAN relaxed it, with its middle held. A reconstruction may have been missed.", "The remaining notes are on the crystal's structure and ground state.", "r²SCAN can choose the wrong magnetic order, or give one to a crystal that really has none."], "caution": "The crystal's structure or ground state is in some doubt; see the notes after the results.", "values": {"surface_energy_J_per_m2": 0.99, "ionisation_energy_eV": 6.35, "electron_affinity_eV": 5.28, "gap_at_face_eV": 0.59, "filled_surface_states_above_valence_top_eV": 0.32, "empty_surface_states_below_conduction_bottom_eV": 0.17, "tensile_surface_stress_averaged_over_directions_N_per_m": 1.0, "outer_atoms_move_out_from_slab_middle_A": {"O": 0.01, "Cu": -0.07}, "moment_within_spheres_of_topmost_atoms_μB": {"Cu": 0.55}, "their_moment_within_spheres_in_the_crystal_μB": {"Cu": 0.66}}, "structure": {"cell": {"a": 5.185, "b": 5.467, "c": 6.037, "alpha": 73.09, "beta": 82.55, "gamma": 66.14}, "sites": [["Cu", "1a", 0, 0, 0], ["Cu", "2i", 0.4614, 0.0685, 0.24], ["Nb", "2i", 0.2202, 0.542, 0.6537], ["O", "2i", 0.1711, 0.3112, 0.4008], ["O", "2i", 0.2384, 0.2021, 0.8987], ["O", "2i", 0.2654, 0.7448, 0.8329], ["O", "2i", 0.3621, 0.7379, 0.369]], "relaxed_in": "r²SCAN", "starting_structure": "a calculated one from the Materials Project", "slab": {"atoms": 260, "thickness_A": 17.0, "surface_cell": {"a": 12.66, "b": 13.93, "gamma": 92.0}}}, "ground_state": {"method": "r²SCAN", "program": "dft", "energy_above_hull_meV_per_atom": 28, "magnetic_order": "antiferromagnetic"}, "notes_on_the_results": {"notes": ["Relaxing forms new Cu–O bonds of 2.12 Å in place of severed ones.", "HSE06 wasn't run on this slab, and so gives no band edges, but it gives the crystal a gap of 3.24 eV.", "The cut breaks 9.1 Cu–O (1.91 to 2.28 Å) and 4.5 Nb–O (1.97 to 1.99 Å) bonds per nm², besides 2.3 Cu–O (2.76 Å) contacts, for the two new faces together.", "The remaining notes are on the crystal's structure and ground state.", "Without a U, the gap in r²SCAN of a compound with moments on an open d shell can be several times too narrow."]}, "run_times": {"this_property": ["The learned potential PET-OMat, first guess at the structure, which DFT may not use (26 atoms): 11 s on 4 vCPUs (AMD EPYC).", "The learned potential PET-OMat, screening and relaxations of candidate slabs, 5 runs: from 8 s (at most 96 atoms) to 10 min (at most 198 atoms, 9 faces) on 16 vCPUs (Intel Xeon), summing to 19 min.", "r²SCAN relaxation in a fixed cell, 4 runs (spin-polarised, cell with vacuum): from 4.5 min (52 atoms, 6 k-points, 6 steps) to 34 min (78 atoms, 12 k-points, 5 steps) on 16 vCPUs (AMD EPYC), summing to 67 min.", "r²SCAN relaxation in a fixed cell, 2 runs (4 k-points, spin-polarised, cell with vacuum): 78 min (260 atoms, 5 steps) and 88 min (182 atoms, 8 steps) on 32 vCPUs (AMD EPYC).", "r²SCAN single point, 9 runs (spin-polarised): from 30 s (26 atoms, 60 k-points) to 7.8 min (78 atoms, 12 k-points, cell with vacuum) on 16 vCPUs (AMD EPYC), summing to 31 min.", "r²SCAN single point, 2 runs (9 k-points, spin-polarised, cell with vacuum): 12 min (182 atoms) and 48 min (260 atoms) on 32 vCPUs.", "r²SCAN single point with band energies, 3 runs (spin-polarised): from 29 s (26 atoms, 32 k-points, bands at 1 k-point) to 21 min (78 atoms, 15 k-points, bands at 22 k-points, cell with vacuum) on 16 vCPUs (AMD EPYC), summing to 40 min.", "r²SCAN single point with band energies (260 atoms, 9 k-points, bands at 14 k-points, spin-polarised, cell with vacuum): 1.7 h on 32 vCPUs (Intel Xeon).", "HSE06 single point with band energies (26 atoms, 32 k-points, bands at 6 k-points, spin-polarised): 11 min on 16 vCPUs (AMD EPYC).", "HSE06 single point, 2 runs (52 atoms, 6 k-points, spin-polarised, cell with vacuum): 53 to 56 min each on 16 vCPUs (AMD EPYC).", "Together these used 248 vCPU-hours.", "These runs were for 3 cuts of its faces together."]}}